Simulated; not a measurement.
{"formula": "C8H10N8O4Zn2", "space_group": "C2/c", "property": "electric field gradients and quadrupole couplings", "method": {"name": "r²SCAN+rVV10", "program": "dft", "known_error": "In our tests on 74 crystals, 83 quadrupole couplings of various elements lay typically 10% from the measured ones, and within 25% four times in five, though small ones can be far off."}, "notes": ["The gradients are for atoms at rest. Vzz is the tensor's principal value of largest size. A coupling is the size of eQVzz/h, for the isotope's tabulated quadrupole moment Q (Stone, IAEA, INDC(NDS)-0833, 2021). A site's number counts its element's sites in the structure's order.", "Our tests had no ²H, and no ¹⁴N in a molecule. Where water or a CH₃, NH₃ or NH₄ group turns, a measured coupling is an average, and can be far smaller.", "The remaining notes are on the crystal's structure and ground state.", "The gap in r²SCAN+rVV10 is typically 20 to 30% too narrow, by our tests."], "caution": "Some of these results are doubtful; see the notes after them.", "structure": {"cell": {"a": 22.192, "b": 8.283, "c": 9.195, "beta": 111.67}, "sites": [["Zn", "8f", 0.1732, 0.2358, 0.0318], ["C", "8f", 0.007, 0.4166, 0.5365], ["C", "8f", 0.0525, 0.3243, 0.9703], ["C", "8f", 0.1509, 0.0341, 0.7409], ["C", "8f", 0.2496, 0.0019, 0.7657], ["O", "8f", 0.0469, 0.1819, 0.9214], ["O", "8f", 0.1075, 0.3948, 0.0275], ["N", "8f", 0.0869, 0.013, 0.696], ["N", "8f", 0.1861, 0.1413, 0.848], ["N", "8f", 0.1895, 0.055, 0.186], ["N", "8f", 0.2498, 0.3828, 0.1361], ["H", "8f", 0.033, 0.3421, 0.4808], ["H", "8f", 0.0395, 0.4237, 0.6594], ["H", "8f", 0.0611, 0.0879, 0.7379], ["H", "8f", 0.064, 0.0442, 0.0926], ["H", "8f", 0.207, 0.458, 0.7481]], "relaxed_in": "r²SCAN+rVV10", "starting_structure": "a measured one from the Crystallography Open Database"}, "values": {"sites": {"Zn": {"Vzz_1e21_V_per_m2": 3.49, "asymmetry": 0.73, "isotope": "67Zn", "quadrupole_coupling_size_MHz": 10.3, "highest_NQR_line_MHz": 2.85}, "C1": {"Vzz_1e21_V_per_m2": 0.62, "asymmetry": 0.6}, "C2": {"Vzz_1e21_V_per_m2": 4.16, "asymmetry": 0.44}, "C3": {"Vzz_1e21_V_per_m2": 1.55, "asymmetry": 0.56}, "C4": {"Vzz_1e21_V_per_m2": -2.08, "asymmetry": 0.71}, "O1": {"Vzz_1e21_V_per_m2": -12.7, "asymmetry": 0.47, "isotope": "17O", "quadrupole_coupling_size_MHz": 7.87, "highest_NQR_line_MHz": 2.27}, "O2": {"Vzz_1e21_V_per_m2": -9.67, "asymmetry": 1.0, "isotope": "17O", "quadrupole_coupling_size_MHz": 5.98, "highest_NQR_line_MHz": 1.58}, "N1": {"Vzz_1e21_V_per_m2": -8.31, "asymmetry": 0.41, "Vzz_axis": "at 82° to the line to its nearest atom, an H", "isotope": "14N", "quadrupole_coupling_size_MHz": 4.11, "highest_NQR_line_MHz": 3.5}, "N2": {"Vzz_1e21_V_per_m2": 8.19, "asymmetry": 0.27, "Vzz_axis": "at 53° to its shortest bond (to C)", "isotope": "14N", "quadrupole_coupling_size_MHz": 4.05, "highest_NQR_line_MHz": 3.31}, "N3": {"Vzz_1e21_V_per_m2": 4.75, "asymmetry": 0.3, "Vzz_axis": "at 42° to its shortest bond (to C)", "isotope": "14N", "quadrupole_coupling_size_MHz": 2.35, "highest_NQR_line_MHz": 1.94}, "N4": {"Vzz_1e21_V_per_m2": 7.27, "asymmetry": 0.47, "Vzz_axis": "at 55° to its shortest bond (to C)", "isotope": "14N", "quadrupole_coupling_size_MHz": 3.59, "highest_NQR_line_MHz": 3.11}, "H1": {"Vzz_1e21_V_per_m2": 2.75, "asymmetry": 0.04, "isotope": "2H", "quadrupole_coupling_size_MHz": 0.19, "highest_NQR_line_MHz": 0.144}, "H2": {"Vzz_1e21_V_per_m2": 2.75, "asymmetry": 0.04, "isotope": "2H", "quadrupole_coupling_size_MHz": 0.19, "highest_NQR_line_MHz": 0.144}, "H3": {"Vzz_1e21_V_per_m2": 3.41, "asymmetry": 0.17, "isotope": "2H", "quadrupole_coupling_size_MHz": 0.236, "highest_NQR_line_MHz": 0.187}, "H4": {"Vzz_1e21_V_per_m2": 3.29, "asymmetry": 0.18, "isotope": "2H", "quadrupole_coupling_size_MHz": 0.228, "highest_NQR_line_MHz": 0.181}, "H5": {"Vzz_1e21_V_per_m2": 2.86, "asymmetry": 0.08, "isotope": "2H", "quadrupole_coupling_size_MHz": 0.197, "highest_NQR_line_MHz": 0.152}}}, "ground_state": {"method": "r²SCAN+rVV10", "program": "dft", "energy_above_hull_meV_per_atom": 129, "magnetic_order": "none"}, "notes_on_the_results": {"notes": ["By Löwdin's projections, N1's p orbital along the axis of Vzz holds 1.70 electrons, and the two across it 1.28 each on average; N2's p orbital along the axis of Vzz holds 1.02 electrons, and the two across it 1.49 each on average; N4's p orbital along the axis of Vzz holds 1.03 electrons, and the two across it 1.45 each on average. These counts move charge from anions to cations, so they compare only between sites with like neighbours, and to about 0.03 electron. In our tests such counts followed large changes of a gradient, but not always those of about 10%.", "Where the asymmetry is near 1, Vzz's sign and axis say little."]}, "run_times": {"this_property": ["r²SCAN+rVV10 single point with electric field gradients (64 atoms, 48 k-points): 32 s on 16 vCPUs (AMD EPYC).", "r²SCAN+rVV10 single point (64 atoms, 48 k-points): 43 s on 16 vCPUs (AMD EPYC).", "Together these used 20 vCPU-minutes."]}}